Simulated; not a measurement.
{"material": "amorphous Si₅₄Al₂₂B₁₇P₇ oxide", "family": "silicate glasses and oxynitrides", "design": {"base": "Si", "second": "Al", "second_percent": 22, "third": "P", "third_percent": 7, "fourth": "B", "fourth_percent": 17, "nitrogen": 0}, "nominal_atomic_percent": {"Al": 7.75, "B": 5.99, "O": 64.79, "P": 2.46, "Si": 19.01}, "method": "One cell of this glass, which learned potentials quenched from the melt and DFT then relaxed. One cell's values scatter about the glass's. Springs kept the hot anions from pairing. So fast a quench leaves more disorder than a real glass has, and the composition may really crystallise or unmix. VASP then calculated the cells in r²SCAN+rVV10 at one k-point, without spin. A cell counts as relaxed if no force is over 0.15 eV/Å. A learned potential proposes how the ions follow a strain or a field, and directions in which it slides are pinned. That can leave one cell's modulus a fifth too high. The moduli are Voigt's averages, an upper bound. Neighbours are counted within 1.32 times the cation's usual distance to its three nearest anions, and their means are over the cations. The mean bond length averages each kind of bond's median. The formation energy is from the elements' crystals and molecules, whose runs had their own cutoff and k-meshes, with no correction. The electrons' responses are plain r²SCAN's. The spectrum is of independent electrons on a finer mesh, with the empty bands raised by HSE06's shift. Tauc's line is fitted where α is 30,000 to 200,000 per cm, and no gap is given where it ends well below the cells' lowest transitions. The index is at 633 nm, from ε∞ in a finite field, with that spectrum's dispersion.", "check_against_measurements": {"summary": "Against measurements on dense films and bulk glasses of oxides and oxynitrides, this method's mean error, and its root-mean-square error in a change, were: density 1% low and 5% (45 cases); Young's modulus 18% low and 21% (29 cases); index 1% high and 3% (34 cases); dielectric constant κ 3% low and 37% (76 cases); Tauc gap 13% low and 23% (31 cases, and 1 with no value). Over amorphous materials of all sorts, they were 1% high and 2% for 50 bond lengths, and 1% high and 13% for 53 coordination numbers. No formation energy or thermal conductivity was compared.", "properties": {"density": {"bar": "met", "least_change_taken_as_resolved": "12%"}, "Young's modulus": {"bar": "missed, with an error in a change of 21% (23% among films), against a bar of 11% and 64% for predicting no change", "least_change_taken_as_resolved": "26%"}, "refractive index": {"bar": "missed, with an error in a change of 4.1% among films, against a bar of 3.5% and 19% for predicting no change", "least_change_taken_as_resolved": "7%"}, "dielectric constant κ": {"bar": "missed, with an error in a change of 37% (45% among films), against a bar of 15% and 90% for predicting no change", "least_change_taken_as_resolved": "57%"}, "Tauc gap": {"bar": "missed, with an error in a change of 23%, against a bar of 9% and 39% for predicting no change", "least_change_taken_as_resolved": "26%"}, "mean bond length": {"bar": "missed, with an error in a change of 2.7% among films, against a bar of 2% and 22% for predicting no change", "least_change_taken_as_resolved": "4%"}, "mean coordination number": {"bar": "missed, with an error in a change of 13% (15% among films), against a bar of 10% and 69% for predicting no change", "least_change_taken_as_resolved": "17%"}}}, "atoms_in_the_cell": {"Al": 8, "B": 6, "O": 64, "P": 2, "Si": 19}, "density_g_per_cm3": 2.218, "youngs_modulus_gpa": 65.854, "mean_coordination": 3.943, "mean_bond_length_angstrom": 1.623, "formation_energy_ev_per_atom": -2.877, "static_dielectric_constant": 4.056, "refractive_index": 1.474, "tauc_gap_ev": 7.315, "bulk_modulus_gpa": 38.558, "shear_modulus_gpa": 27.092, "electronic_dielectric_constant": 2.149, "hse06_gap_between_levels_at_gamma_ev": 6.114, "failures": [], "structure_from_the_learned_potential": {"cubic_cell_side_angstrom": 11.206, "positions_angstrom": {"Al": [[9.501, 5.75, 7.985], [1.681, 2.822, 1.908], [3.387, 2.966, 7.368], [0.825, 5.78, 2.639], [3.8, 9.851, 0.085], [2.838, 5.532, 0.645], [4.348, 1.707, 0.326], [1.209, 2.13, 5.151]], "B": [[7.319, 9.744, 4.923], [2.333, 0.267, 7.211], [7.183, 4.73, 9.606], [3.256, 3.099, 4.321], [10.144, 0.639, 4.179], [7.976, 11.202, 3.042]], "O": [[2.204, 5.842, 10.262], [8.95, 0.827, 3.549], [4.139, 4.189, 0.149], [5.039, 3.248, 7.663], [0.088, 9.46, 8.892], [1.384, 0.399, 1.822], [1.473, 0.425, 5.981], [10.758, 4.676, 8.54], [6.905, 3.166, 3.598], [2.994, 1.297, 7.632], [4.479, 6.43, 0.801], [8.337, 5.284, 2.713], [5.904, 4.682, 1.85], [6.436, 10.486, 5.714], [4.365, 3.727, 3.909], [11.095, 1.589, 4.164], [7.659, 10.021, 3.649], [0.183, 0.77, 10.695], [6.834, 7.758, 9.836], [2.495, 2.096, 0.488], [7.386, 0.384, 1.885], [7.349, 0.178, 10.493], [7.78, 8.693, 5.709], [5.048, 11.199, 0.617], [0.438, 5.105, 4.213], [2.102, 3.942, 7.972], [1.934, 4.553, 1.869], [4.955, 2.231, 1.88], [2.645, 11.003, 10.653], [11.201, 2.915, 1.373], [7.74, 10.071, 8.11], [1.915, 7.665, 8.228], [9.094, 9.006, 10.407], [10.416, 10.645, 4.819], [8.024, 5.436, 8.89], [2.342, 10.257, 7.789], [4.861, 1.935, 9.937], [2.513, 8.329, 10.743], [2.868, 2.935, 5.621], [0.721, 9.214, 1.471], [8.786, 2.913, 1.815], [9.755, 5.501, 6.244], [4.308, 6.998, 9.126], [4.835, 9.391, 9.981], [9.873, 7.365, 8.434], [0.219, 3.391, 6.176], [9.7, 4.805, 0.507], [5.724, 8.533, 7.583], [6.743, 1.238, 8.176], [1.828, 6.872, 1.567], [0.01, 7.574, 10.757], [6.413, 5.33, 10.699], [1.625, 9.967, 3.916], [9.633, 2.612, 10.647], [9.311, 0.729, 8.904], [9.41, 3.657, 4.413], [8.301, 7.05, 0.754], [2.248, 2.492, 3.561], [6.986, 3.404, 9.475], [3.26, 9.648, 1.79], [0.205, 2.184, 8.54], [0.713, 9.055, 6.268], [10.553, 6.566, 2.187], [6.949, 9.275, 0.777]], "P": [[5.276, 5.159, 0.501], [9.863, 3.299, 0.785]], "Si": [[1.204, 7.991, 0.542], [2.748, 7.139, 9.519], [10.328, 8.329, 9.592], [10.447, 1.545, 9.648], [1.613, 0.69, 0.203], [10.511, 4.549, 5.239], [6.644, 10.858, 0.637], [8.358, 3.746, 3.215], [5.85, 2.457, 8.802], [1.238, 9.07, 7.817], [6.882, 9.414, 6.917], [0.725, 10.264, 5.218], [7.758, 0.251, 8.936], [5.429, 8.184, 9.15], [9.203, 6.033, 1.568], [1.825, 10.082, 2.312], [5.514, 3.381, 2.79], [0.548, 3.651, 7.897], [7.783, 8.268, 11.028]]}}, "structure_relaxed_by_dft": {"cubic_cell_side_angstrom": 11.248, "positions_angstrom": {"Al": [[9.505, 5.73, 7.994], [1.698, 2.945, 1.934], [3.421, 2.989, 7.406], [0.803, 5.852, 2.641], [3.856, 9.842, 0.163], [2.841, 5.623, 0.648], [4.28, 1.433, 0.311], [1.239, 2.177, 5.168]], "B": [[7.416, 9.771, 4.978], [2.31, 0.318, 7.274], [7.179, 4.739, 9.633], [3.299, 3.117, 4.328], [10.188, 0.696, 4.243], [8.071, 11.234, 3.092]], "O": [[2.169, 5.981, 10.326], [8.996, 0.871, 3.6], [4.063, 4.302, 0.059], [5.064, 3.234, 7.79], [0.003, 9.495, 8.892], [1.382, 0.403, 1.821], [1.5, 0.462, 6.015], [10.784, 4.677, 8.543], [6.908, 3.091, 3.478], [3.011, 1.33, 7.681], [4.512, 6.482, 0.83], [8.352, 5.232, 2.645], [5.893, 4.602, 1.736], [6.529, 10.539, 5.758], [4.412, 3.7, 3.864], [11.163, 1.618, 4.2], [7.781, 10.049, 3.714], [0.319, 0.703, 10.627], [6.828, 7.794, 9.85], [2.436, 2.221, 0.506], [7.497, 0.322, 1.911], [7.412, 0.102, 10.568], [7.824, 8.703, 5.786], [5.157, 11.09, 0.736], [0.368, 5.133, 4.185], [2.101, 3.948, 7.977], [1.952, 4.66, 1.901], [4.854, 2.172, 1.812], [2.938, 0.04, 10.899], [0.008, 2.942, 1.432], [7.783, 10.094, 8.167], [1.907, 7.763, 8.262], [9.102, 9.001, 10.426], [10.436, 10.751, 4.922], [8.012, 5.423, 8.874], [2.252, 10.377, 7.914], [4.933, 1.883, 10.065], [2.485, 8.476, 10.781], [2.933, 2.951, 5.641], [0.669, 9.274, 1.472], [8.834, 2.87, 1.77], [9.738, 5.477, 6.25], [4.285, 7.084, 9.163], [4.833, 9.444, 10.038], [9.887, 7.341, 8.464], [0.226, 3.428, 6.164], [9.755, 4.764, 0.472], [5.718, 8.617, 7.617], [6.802, 1.232, 8.279], [1.808, 6.959, 1.563], [0.002, 7.636, 10.769], [6.357, 5.373, 10.664], [1.564, 10.043, 3.927], [9.781, 2.55, 10.7], [9.376, 0.679, 8.977], [9.403, 3.643, 4.391], [8.323, 6.969, 0.656], [2.242, 2.562, 3.581], [7.024, 3.396, 9.588], [3.214, 9.657, 1.826], [0.188, 2.183, 8.506], [0.736, 9.133, 6.291], [10.565, 6.575, 2.13], [7.035, 9.223, 0.815]], "P": [[5.243, 5.186, 0.443], [9.937, 3.271, 0.783]], "Si": [[1.171, 8.061, 0.532], [2.73, 7.254, 9.564], [10.33, 8.334, 9.599], [10.549, 1.503, 9.653], [1.658, 0.787, 0.244], [10.501, 4.55, 5.22], [6.75, 10.812, 0.689], [8.368, 3.694, 3.167], [5.888, 2.434, 8.922], [1.194, 9.15, 7.855], [6.921, 9.458, 6.968], [0.717, 10.36, 5.258], [7.816, 0.223, 9.014], [5.427, 8.249, 9.184], [9.228, 5.994, 1.517], [1.78, 10.127, 2.325], [5.498, 3.309, 2.689], [0.541, 3.666, 7.888], [7.81, 8.237, 11.043]]}}, "run_times": ["melt and quench on the learned potential PET-MAD-S 1.6 (with VASP's single points, to correct its pressure), 6 runs (99 to 100 atoms): 3,733 to 8,906 s each on 4 vCPUs (AMD EPYC, Intel Xeon).", "r²SCAN+rVV10 relaxation in VASP, 6 runs (99 to 100 atoms): 258 to 942 s each on 16 vCPUs (AMD EPYC, Intel Xeon).", "r²SCAN response to a field in VASP, 4 runs (99 to 100 atoms): 1,187 to 1,846 s each on 16 vCPUs (AMD EPYC).", "r²SCAN+rVV10 force constants in VASP, 4 runs (99 to 100 atoms): 414 to 588 s each on 16 vCPUs (AMD EPYC, Intel Xeon).", "r²SCAN+rVV10 elastic constants in VASP, 6 runs (99 to 100 atoms): 768 to 1,219 s each on 16 vCPUs (AMD EPYC, Intel Xeon).", "HSE06 levels in VASP, 4 runs (99 to 100 atoms): 109 to 278 s each on 16 vCPUs (AMD EPYC).", "r²SCAN optical spectrum in VASP, 4 runs (99 to 100 atoms): 405 to 687 s each on 16 vCPUs (AMD EPYC).", "r²SCAN response to a field in VASP (again, by damped steps, as the Born charges had missed their sum rule), 2 runs (99 to 100 atoms): 1,126 to 2,744 s each on 16 vCPUs (AMD EPYC, Intel Xeon)."]}